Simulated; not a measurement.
{"series": "The ions of MMe2(NH2)2, in the gas", "what_changes": "the central atom, M", "about": "These values are gathered from the members' own records, and the series may have further members that aren't given here. A pair of members is compared in the methods that have both. The methods disagree on it if two put it in opposite orders, each by more than any stated margin, and it's otherwise too close to tell if one is within that margin. Signs are counted likewise. A percentage is null where the mean size is within the margin. Agreement between methods doesn't show that they're right.", "quantities": [{"quantity": "the vertical ionisation energy, in eV", "methods_and_checks": ["Single points in PySCF, in a triple-zeta basis with diffuse functions (quadruple zeta for CCSD(T)), on ωB97X-D3(BJ) structures, with a shared spin–orbit shift and, unless the value is vertical, zero-point energy. A member may never have been made. The check that follows covers only the members that are marked as within it. On 58 measured vertical ionisation energies of main-group molecules (all closed-shell, and mostly halides, hydrides and organics), ωB97M-V is off by a mean of 0.14 eV (1.3%), which passes the limit of 3% that was set beforehand, as do its trends."], "members": [{"member": "SiMe2(NH2)2", "ωB97M-V": 9.18, "PBE0-D3(BJ)": 8.81, "r²SCAN-D4": 8.55, "B2GP-PLYP-D3(BJ)": 9.11, "CCSD(T)": 9.35}, {"member": "GeMe2(NH2)2", "ωB97M-V": 8.92, "PBE0-D3(BJ)": 8.56, "r²SCAN-D4": 8.37, "B2GP-PLYP-D3(BJ)": 8.81, "CCSD(T)": 8.93}, {"member": "SnMe2(NH2)2", "ωB97M-V": 8.77, "PBE0-D3(BJ)": 8.38, "r²SCAN-D4": 8.19, "B2GP-PLYP-D3(BJ)": 8.64, "CCSD(T)": 8.75}], "agreement": {"margin": 0.05, "all methods": {"on_each_member's_sign": {"agree": 3, "disagree": 0}, "on_each_pair's_order": {"agree": 3, "disagree": 0}}, "PBE0-D3(BJ) against ωB97M-V": {"on_each_member's_sign": {"agree": 3, "disagree": 0}, "on_each_pair's_order": {"agree": 3, "disagree": 0}, "mean_difference": -0.373, "mean_absolute_difference_as_percent_of_the_mean_size": 4.2, "mean_absolute_difference_in_changes_between_members_as_percent_of_their_mean_size": 7.3}, "r²SCAN-D4 against ωB97M-V": {"on_each_member's_sign": {"agree": 3, "disagree": 0}, "on_each_pair's_order": {"agree": 3, "disagree": 0}, "mean_difference": -0.587, "mean_absolute_difference_as_percent_of_the_mean_size": 6.6, "mean_absolute_difference_in_changes_between_members_as_percent_of_their_mean_size": 19.5}, "B2GP-PLYP-D3(BJ) against ωB97M-V": {"on_each_member's_sign": {"agree": 3, "disagree": 0}, "on_each_pair's_order": {"agree": 3, "disagree": 0}, "mean_difference": -0.103, "mean_absolute_difference_as_percent_of_the_mean_size": 1.2, "mean_absolute_difference_in_changes_between_members_as_percent_of_their_mean_size": 14.6}, "CCSD(T) against ωB97M-V": {"on_each_member's_sign": {"agree": 3, "disagree": 0}, "on_each_pair's_order": {"agree": 3, "disagree": 0}, "mean_difference": 0.0533, "mean_absolute_difference_as_percent_of_the_mean_size": 0.7, "mean_absolute_difference_in_changes_between_members_as_percent_of_their_mean_size": 46.3}}}, {"quantity": "the adiabatic ionisation energy, in eV", "methods_and_checks": ["Single points in PySCF, in a triple-zeta basis with diffuse functions (quadruple zeta for CCSD(T)), on ωB97X-D3(BJ) structures, with a shared spin–orbit shift and, unless the value is vertical, zero-point energy. A member may never have been made. Each ion has the lowest form that any start reached. Other isomers weren't searched for, and may lie lower. The check that follows covers only the members that are marked as within it. On 34 measured adiabatic ionisation energies of main-group molecules (mostly small hydrides, halides and alkyls, and none of Ga, In, Sn or Zn), ωB97M-V is off by a mean of 0.16 eV (1.6%), which passes the limit of 3% that was set beforehand, as do its trends."], "members": [{"member": "SiMe2(NH2)2", "ωB97M-V": 8.48, "PBE0-D3(BJ)": 8.21, "r²SCAN-D4": 8.06, "B2GP-PLYP-D3(BJ)": 8.43, "CCSD(T)": 8.6}, {"member": "GeMe2(NH2)2", "ωB97M-V": 8.23, "PBE0-D3(BJ)": 7.97, "r²SCAN-D4": 7.84, "B2GP-PLYP-D3(BJ)": 8.18, "CCSD(T)": 8.33}, {"member": "SnMe2(NH2)2", "ωB97M-V": 8.09, "PBE0-D3(BJ)": 7.82, "r²SCAN-D4": 7.68, "B2GP-PLYP-D3(BJ)": 8.01, "CCSD(T)": 8.16}], "agreement": {"margin": 0.05, "all methods": {"on_each_member's_sign": {"agree": 3, "disagree": 0}, "on_each_pair's_order": {"agree": 3, "disagree": 0}}, "PBE0-D3(BJ) against ωB97M-V": {"on_each_member's_sign": {"agree": 3, "disagree": 0}, "on_each_pair's_order": {"agree": 3, "disagree": 0}, "mean_difference": -0.267, "mean_absolute_difference_as_percent_of_the_mean_size": 3.2, "mean_absolute_difference_in_changes_between_members_as_percent_of_their_mean_size": 2.6}, "r²SCAN-D4 against ωB97M-V": {"on_each_member's_sign": {"agree": 3, "disagree": 0}, "on_each_pair's_order": {"agree": 3, "disagree": 0}, "mean_difference": -0.407, "mean_absolute_difference_as_percent_of_the_mean_size": 4.9, "mean_absolute_difference_in_changes_between_members_as_percent_of_their_mean_size": 7.7}, "B2GP-PLYP-D3(BJ) against ωB97M-V": {"on_each_member's_sign": {"agree": 3, "disagree": 0}, "on_each_pair's_order": {"agree": 3, "disagree": 0}, "mean_difference": -0.06, "mean_absolute_difference_as_percent_of_the_mean_size": 0.7, "mean_absolute_difference_in_changes_between_members_as_percent_of_their_mean_size": 7.7}, "CCSD(T) against ωB97M-V": {"on_each_member's_sign": {"agree": 3, "disagree": 0}, "on_each_pair's_order": {"agree": 3, "disagree": 0}, "mean_difference": 0.0967, "mean_absolute_difference_as_percent_of_the_mean_size": 1.2, "mean_absolute_difference_in_changes_between_members_as_percent_of_their_mean_size": 12.8}}}, {"quantity": "the peak of the total cross section for ionisation by electrons, in Å²", "methods_and_checks": ["The binary-encounter-Bethe (BEB) model, on PySCF's Hartree–Fock orbitals with its threshold moved to DFT's ionisation energy, or on G₀W₀'s levels from ωB97X-D3(BJ). Both have core potentials beyond Ne. On 13 measured peak cross sections of main-group molecules (etchants, CO2 and halides of Si, Ga, Ge and Sn), BEB on Hartree–Fock's levels is off by a mean of 1.54 Å² (20.6%), and it misses the limits that were set beforehand (20% in values, 50% in their differences, and 85% of those with the right sign). On those 13, BEB on G₀W₀'s levels is off by 22.7%, and misses the limits too. On 7 more (alcohols, oxides of nitrogen and C2H2), which are too few to judge, the two are off by 12.5% and 20.6%, or 16.1% and 19.5% with a rough value for SiMe4."], "members": [{"member": "SiMe2(NH2)2", "BEB on Hartree–Fock's levels": 14.0, "BEB on G₀W₀'s levels": 15.5}, {"member": "GeMe2(NH2)2", "BEB on Hartree–Fock's levels": 14.2, "BEB on G₀W₀'s levels": 15.7}, {"member": "SnMe2(NH2)2", "BEB on Hartree–Fock's levels": 14.9, "BEB on G₀W₀'s levels": 16.4}], "agreement": {"BEB on G₀W₀'s levels against BEB on Hartree–Fock's levels": {"on_each_member's_sign": {"agree": 3, "disagree": 0}, "on_each_pair's_order": {"agree": 3, "disagree": 0}, "mean_difference": 1.5, "mean_absolute_difference_as_percent_of_the_mean_size": 10.4, "mean_absolute_difference_in_changes_between_members_as_percent_of_their_mean_size": 0.0}}}, {"quantity": "the mean static electronic polarisability, in Å³", "methods_and_checks": ["ωB97M-V without its VV10 term, in PySCF, with all electrons in x2c-TZVPPall and diffuse functions. The polarisability is the electronic part alone, from the dipole in small static fields. The check that follows covers only the members that are marked as within it. On 16 measured polarisabilities (of hydrides, halides, three metallocenes and OsO4), ωB97M-V is off by a mean of 0.31 Å³ (3.6%), which passes the limit of 6% that was set beforehand, as do its trends."], "members": [{"member": "SiMe2(NH2)2", "ωB97M-V": 10.4}, {"member": "GeMe2(NH2)2", "ωB97M-V": 11.1}, {"member": "SnMe2(NH2)2", "ωB97M-V": 12.5}]}]}